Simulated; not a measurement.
{"film": "NiSi", "face": "NiSi(111)", "precursor": "NiCl2", "co_reactants": ["SiCl4", "H2"], "about": "A calculated cycle of thermal atomic layer deposition (ALD), in growth on one face of the film itself, so it says nothing of nucleation on another material. Its values are calculated, and use a measurement only where they say so. The precursor and the process may never have been tried, and volatility wasn't calculated. * marks an adsorbed species, (g) a gas and (s) a solid. Formulas show which atoms are joined, and no multiple bonds.", "caveat": "In rev-vdW-DF2's tests of this slab with Cl, CO and an adatom, a finer k-mesh than the energies' moved an energy of adsorption by up to 0.01 eV (0.8%), a wider cell (where the site was the same) by 0.009 eV (0.7%), and more held layers by 0.03 eV (2.3%), where the percentages are of those energies' mean size.", "series": ["Thermal ALD on NiSi(111) with SiCl4 and then H2, in which the metal's precursor changes", "Thermal ALD on NiSi(111) from NiCl2, in which the co-reactant changes", "Thermal ALD from NiCl2 and SiCl4 and then H2, in which the film or its face changes"], "conditions": "NiCl2 at 10 Pa for 2 s, then SiCl4 at 100 Pa for 10 s, then H2 at 100 Pa for 10 s, each followed by 5 s in vacuum. Single NiCl2 units are in equilibrium with larger molecules, which are taken to land as such units with no barrier.", "method": {"slab": "The slab was cut from the crystal at rev-vdW-DF2's lattice (a = 5.156, b = 3.364, c = 5.600 Å), and is 8.2 Å thick, with its lowest 57% of atoms held and Ni and Si outermost. In rev-vdW-DF2 it had the lowest surface energy, by only 1 to 3%, of 39 endings of 9 low-index faces that aren't polar, each in its smallest cell, at chemical potentials midway between those of the film's equilibria with its two neighbouring solids.", "dft": "Plane-wave PAW DFT in our DFT code. Each adsorbed fragment and each step was calculated alone on a slab about 11 to 14 Å wide. Learned potentials proposed poses and paths, and rev-vdW-DF2 gave the structures and the adsorbates' harmonic vibrations. r²SCAN+rVV10, optB88-vdW and RPBE are single points on those. optB88-vdW is close kin to rev-vdW-DF2, so their agreement shows little. RPBE has no dispersion, and can leave a molecule unbound on those structures, which acts as a false barrier to its landing, so its kinetics means little for bulky precursors.", "network": "The steps were listed by rule: the loss of each ligand, the scissions of small fragments, chosen transfers of H and of ligands, and the ways to volatile products. A step outside that list may be faster. A metal complex or silane that any of our cycles doses is taken only in the pose in which it lands, even where a step makes it on the face. Some have a form that is lower by 0.2 to about 2 eV, so such a step can be far too slow.", "rates": "Harmonic transition-state theory, on the adsorbates' own modes less a saddle's lowest, with those under 50 cm⁻¹ raised to that, and ideal gases with their full entropy. There's no tunnelling, and equivalent paths count once. Diffusion and a molecule's landing in its adsorbed state are assumed to have no barrier. An atom joins or leaves a solid, with no barrier, as a bare adatom. On a flat face a lone one usually lies well above the solid, so the last ligand may leave more easily at a real step or island. A metal atom can also do so with one of the face's O, as at a kink, and in a further run with one halogen. Either can give etching, which may or may not be real. Where DFT's layers of a compound film's own elements, or of Al or Zn, gather into islands, atoms also pass straight between those and the solids, which can speed etching as well as growth, though a step's values are a lone adatom's. Other atoms first have to leave theirs.", "simulation": "Our own mean-field rate equations, with 15 sites a nm² and nothing fitted to measurements, ran from the clean face for up to 100 cycles. Residues can go on building up for thousands, so even a growth that isn't marked as still changing may later fall, or stop. By-products never return, one with a metal, Si or B but no C or H leaves no faster than its vapour pressure in that functional allows (where it isn't also a reactant, and the calculated solids and 100 Pa of O2 can make it up; RPBE's is often many powers of ten above the others', and can give false etching), and the face keeps its structure. In a cycle, residues stay on top and block the face, and a solid that their chemical potentials favour is only noted. The precursor was also run by itself, on the steps that all its cycles on this face share, and once more with its metal's carbides, nitrides, oxides and phosphides free to grow and one atomic layer of the film within reach. Any carbon of its own can also become graphite, with no barrier, in a third such run, and in no other. In those three its own O, and its N except on a nitride, are crowded as its other fragments are. No other solid has a surface of its own, so the model can miss the growth of an oxide that ends a real window. The cycles ended sooner only where they repeated exactly, or were very slow to integrate. Any others are marked as still changing if their deposit varied by over 5% plus 0.005 atoms a nm² in the last 30, unless they swing. A swing's mean can depend on the time steps. The metal and each calculated compound of the film's two elements can grow, with no barrier to nucleation or to mixing, though a bare metal atom reaches a compound only through its pure solid, and one atomic layer of the earlier film can react in each cycle, or in the whole of a reactant's run by itself. Many windows rest on that depth. Si or B that nothing takes up stays adsorbed, so its dose limits itself by assumption. Bare foreign adatoms that are under 1e-20 a site name no solid, unless the face also holds islands of them, or bare carbon chains.", "crowding": "A fragment's binding weakens as in DFT's layers of it, or of one with the same two or more atoms other than H, and steeply beyond the densest, which a small cell can make too sharp for a large ligand. Any other, and NH3, is raised by the layer's spreading pressure times its van der Waals footprint, and if it's volatile by at most its binding. Any attraction in DFT's layers is left out, unless single atoms gather into islands. A gas with a calculated vapour pressure counts as volatile above 1e-4 Pa, a sharp switch that can itself start or stop the growth. Only this cycle's own layers lend their curves, so another cycle on this face may crowd the same fragment differently. A molecule that may lie on top of the layer takes almost no room, so one that evaporates slowly can pile up past a layer. A metal complex's saddle is raised as its reactants are, and any other by the mean of its two sides. There are no hydrogen bonds between unlike species, so NH3 and H2O are hindered too much. In 5678 of our rev-vdW-DF2 calculations of a fragment or a saddle in a layer of another, made after this rule was chosen, the mean rise was 0.52 eV, and 0.80 eV by this rule, whose mean error was 0.50 eV (77% of the rises' mean size). 40% of those layers were of O, CO, Cl or F, and 75% on pure metals. A full layer can jam, since a step's products need their whole size in it, which can give a false lack of growth. Growth can be very sensitive to those sizes: making one residue 7% smaller cut one cycle's a hundredfold, and giving fragments that differ only in H their own sizes, in place of one, moved some onsets by over 200 K, in several functionals alike. The model also assumes that H crowds only H, that bare metal atoms crowd only each other, that a co-reactant's own O, N, halogen, Si, B, Al or Zn species crowd only each other (but for O beside a halide or oxide precursor), and that all the rest crowd each other. In DFT's layers those groups do crowd each other. The assumption stands in for a real layer's defects and for reactions on top of it, so the groups' amounts can add up to more than a real face holds. One further run has a single group."}, "checks_against_measurements": ["This model missed our pass mark against published processes (70% of each outcome right, and temperatures within 50 K, better than guessing their median and 75% in order). So did an earlier version, whose cases guided its changes. It ran at its own doses, on flat faces, and is fitted to no case, but wasn't built blind to any. Growth counted, self-limited or not, at any temperature that the paper tried, unless one foreign solid stayed favoured. The figures are rev-vdW-DF2's. Its new cases are too few for a pass. Of 6 processes that grew the metal, it grew it in 3, but all of those are just old cases with one more dose. In 6 that grew an oxide or a nitride, it grew no metal, but nothing else either. For 7 precursors, its temperatures of decomposition were a mean 219 K from the published ones (42% of the absolute temperature; +162 K with its sign), or 120 K (23%; +40 K) if their carbon can become graphite, against 85 K for guessing their median. Many of the published ones are only upper bounds, and one is disputed. On the old cases, which are no test of the changes, it grew the metal in 19 of the 24 that did (RPBE in 4, and rev-vdW-DF2 in 2 if every adsorbate crowds every other), and wrongly in 3 of the 11 that didn't. It was off by 78 K (16%; +58 K) in 18 lowest reported temperatures of growth, against 47 K for guessing, and by 267 K (50%; +255 K) in 8 of decomposition, or 126 K (24%; +37 K) with graphite, against 86 K. Temperatures outside 50 to 650 °C count as those ends, and without graphite 9 of the 15 precursors didn't decompose below 650 °C. Most of the processes that grew the metal burn the ligands of Ru, Rh or Ir, and none confirms the model's growth from a chloride, or of a silicide or an aluminide.", "Against the tabulated enthalpies of 26 whole reactions of 12 precursors (halides, carbonyls and RuO₄), for each molecule of precursor, the mean absolute error was 1.57 eV (47% of the mean size) in rev-vdW-DF2, 1.59 (47%) in r²SCAN+rVV10, 1.94 (57%) in optB88-vdW and 1.76 (52%) in RPBE. Every one was too far uphill in every method, so the methods' spread doesn't show this error. VASP repeated three of them in all but RPBE, and was a further 0.05 to 0.36 eV uphill (2% to 13% of the error). In rev-vdW-DF2, 93 differences between them of over 0.3 eV (5.1 on average) were 15% off, and 95% had the right sign. So rev-vdW-DF2 missed our pass mark (0.5 eV and 15%). For 3 that burn two precursors' ligands, the mean absolute error was 5.53 eV (8.9% of the mean size) in rev-vdW-DF2, 4.46 (7.1%) in r²SCAN+rVV10, 5.67 (9.1%) in optB88-vdW and 4.88 (7.8%) in RPBE. So rev-vdW-DF2 missed our pass mark (the same).", "Against 15 barriers of small molecules on Ru, Rh, Ir and NiAl, derived from measurements (three are those of functionals that match molecular beams, one of them RPBE), the mean absolute error was 0.41 eV (46% of the mean size) in rev-vdW-DF2, 0.50 (55%) in r²SCAN+rVV10, 0.35 (39%) in optB88-vdW and 0.16 (18%) in RPBE. On average rev-vdW-DF2 put the 7 from the gas 0.56 eV (77%) too low, the 5 splittings on the surface 0.29 eV (31%) too low and the 3 recombinations 0.28 eV (22%) too high. In rev-vdW-DF2, 29 differences between them of over 0.2 eV (0.87 on average) were 58% off, and 86% had the right sign. So rev-vdW-DF2 missed our pass mark (0.2 eV and 25%, with differences under 50% off and 85% right in sign). RPBE met it. Trends between faces are barely tested. No measured case had a halogen, a precursor or a large ligand, or was on Mo or a silicide.", "Against 9 binding energies of H, O and small molecules on Ru, Rh and Ir, derived from measurements, the mean absolute error was 0.33 eV (29% of the mean size) in rev-vdW-DF2, 0.49 (43%) in r²SCAN+rVV10, 0.33 (29%) in optB88-vdW and 0.29 (25%) in RPBE. In rev-vdW-DF2, all of them were too strong. RPBE's error is mostly that of NH₃ and two alkanes, which it binds too weakly or not at all. In rev-vdW-DF2, 7 differences between them of over 0.2 eV (0.61 on average) were 25% off, and 100% had the right sign. So rev-vdW-DF2 missed our pass mark (0.2 eV and 25%, with differences under 50% off and 85% right in sign). Trends between faces are barely tested. No measured case had a halogen, a precursor or a large ligand, or was on Mo or a compound."], "this_network": {"fragments": 23, "steps": {"with a saddle": 30, "dropped, since a fragment of theirs falls apart by itself": 1}, "layers": 7}, "how_steps_are_given": "Each functional's list is the reaction energy and the barrier (electronic, in eV), and log10 of the rate constant per second at 200, 300 and 400 °C. All are for the bare face, and count from reactants that lie apart, so crowding changes them. A rate is the constant times each reactant's coverage, and a landing's is for one site at its dose's pressure. The bonds and the prefactor are rev-vdW-DF2's, and the prefactor goes with the electronic barrier at 300 °C. The lists of fastest steps rank only scissions, chosen transfers and desorption, and not additions or most other reverse steps, which may be faster.", "cycle": {"simulation": "rev-vdW-DF2's at 150 °C", "outcome": "self-limited growth, off the film's composition", "its last cycle's balance for each Ni atom, to two figures, without traces but with side reactions, which an endless supply of gas can make huge": "0.57 [NiCl2]2(g) + H2(g) → Ni(s) + 0.14 NiCl2(g) + 2 HCl(g)", "route": "One closed route along that cycle's net flows, for one unit of Ni. Others run beside it, so its net reaction needn't be the balance. On balance this route takes up no SiCl4.", "net": {"reaction": "1/2 [NiCl2]2(g) + H2(g) → Ni(s) + 2 HCl(g)", "electronic energy, and free energy at 200, 300 and 400 °C with each gas at 1 bar, in eV": {"rev-vdW-DF2": [-0.89, -1.06, -1.1, -1.14], "r²SCAN+rVV10": [-0.52, -0.69, -0.73, -0.77], "optB88-vdW": [-0.75, -0.92, -0.96, -1.0], "RPBE": [-0.63, -0.8, -0.84, -0.88]}, "agreement": "The functionals agree on the sign at 300 °C, where they differ by up to 0.37 eV, or 41% of its mean size.", "by_other_methods": {"about": "Enthalpy at 298 K, partly from measurement. The gases and the solid's free atoms are in each method, in Gaussians, with rev-vdW-DF2's vibrations. The atoms condense by their elements' measured enthalpies of sublimation (CRC Handbook, 2000), and a compound forms from its elements in rev-vdW-DF2. It has no spin–orbit coupling, whose lowering of a heavy atom would put deposition further downhill. No rate or simulation uses it. Against the tabulated enthalpies of 12 reductions of gaseous halides and oxides by H₂, the mean absolute error was 0.46 eV (20% of the mean size) in ωB97M-V, 0.55 (23%) in ωB97M(2) and 0.35 (15%) in CCSD(T). So ωB97M-V missed our pass mark (0.5 eV and 15%). On the 26 reactions by which the slabs' methods were checked, the mean absolute error was 0.72 eV (21% of the mean size) in ωB97M-V, 0.85 (25%) in ωB97M(2) and 0.32 (9.4%) in CCSD(T). On the 3 that burn ligands, the mean absolute error was 1.68 eV (2.7% of the mean size) in ωB97M-V, 1.68 (2.7%) in ωB97M(2) and 0.32 (2.1%) in CCSD(T) (on the 1 that gave a value). No scored case had Rh or Ir. The double hybrid ωB97M(2) can break down on Ni and Co complexes: it gives 4.0 eV for Ni(CO)4 → Ni + 4 CO, over twice CCSD(T)'s 1.9. No scored case had Co.", "enthalpy_at_25_°C_eV": {"ωB97M-V": -0.58, "ωB97M(2)": -0.37}}}, "doses": [{"dose": "NiCl2", "sum": "1/2 [NiCl2]2(g) + 2 H* → Ni(s) + 2 HCl(g)", "steps": [{"step": "[NiCl2]2(g) → 2 NiCl2*", "times": "1/2", "rev-vdW-DF2": [-7.21, 0.0, 3.5, 2.4, 1.1], "r²SCAN+rVV10": [0.0], "optB88-vdW": [-7.01, 0.0, 3.4, 2.2, 0.9], "RPBE": [-5.23, 0.0, 0.0, -1.1, -2.0]}, {"step": "NiCl2* + H* → NiCl* + HCl*", "times": "2", "note": "Its top is the highest of several saddles.", "rev-vdW-DF2": [1.14, 1.18, 1.5, 5.0], "r²SCAN+rVV10": [1.37, 1.37, -0.5, 1.9], "optB88-vdW": [1.16, 1.21, 1.2, 3.3, 4.8], "RPBE": [0.94, 1.08, 2.6, 4.4, 5.8], "bonds_at_the_saddle": "Ni–Cl 2.37 Å, Cl–H 1.49 Å", "log10_prefactor": 14.0}, {"step": "NiCl* → Ni* + Cl*", "rev-vdW-DF2": [-0.16, 0.71, 5.0, 6.3, 7.2], "r²SCAN+rVV10": [-0.16, 0.83, 3.7, 5.3, 6.3], "optB88-vdW": [-0.19, 0.61, 6.0, 7.2, 8.0], "RPBE": [-0.22, 0.57, 6.5, 7.5, 8.3], "bonds_at_the_saddle": "Ni–Cl 3.47 Å", "log10_prefactor": 12.6}, {"step": "NiCl* + Cl* → NiCl2*, with no saddle by assumption", "note": "Many starts of NiCl2* fell apart as they relaxed on the learned potential PET-MAD, so the simulation lets it split and rejoin with no saddle, beside any path that has one. DFT didn't test that.", "reaction_energy_eV": {"rev-vdW-DF2": 0.75, "r²SCAN+rVV10": 0.78, "optB88-vdW": 0.76, "RPBE": 0.87}}, {"step": "HCl* → HCl(g)", "times": "2", "rev-vdW-DF2": [0.28, 0.28, 11.5, 11.9, 12.1], "r²SCAN+rVV10": [0.29, 0.29, 11.3, 11.7, 12.0], "optB88-vdW": [0.31, 0.31, 11.2, 11.6, 11.9], "RPBE": [-0.04, 0.0, 13.0, 13.1, 13.1], "log10_prefactor": 14.3}, {"step": "Ni* → Ni(s)", "reaction_energy_eV": {"rev-vdW-DF2": 0.51, "r²SCAN+rVV10": 0.51, "optB88-vdW": 0.49, "RPBE": 0.59}}]}, {"dose": "H2", "sum": "H2(g) → 2 H*", "steps": [{"step": "H2(g) → H2*", "rev-vdW-DF2": [-0.07, 0.0, 5.8, 5.7, 5.7], "r²SCAN+rVV10": [-0.06, 0.0, 5.8, 5.7, 5.7], "optB88-vdW": [-0.08, 0.0, 5.8, 5.7, 5.7], "RPBE": [0.02, 0.02, 5.8, 5.7, 5.7]}, {"step": "H2* → 2 H*", "rev-vdW-DF2": [-1.15, 0.18, 7.8, 8.0, 8.2], "r²SCAN+rVV10": [-1.43, 0.09, 8.8, 8.9, 8.9], "optB88-vdW": [-1.15, 0.25, 7.1, 7.5, 7.7], "RPBE": [-1.08, 0.28, 6.8, 7.2, 7.5], "bonds_at_the_saddle": "H–H 0.88 Å", "log10_prefactor": 9.6}]}]}, "competing_reactions": {"fastest_steps_of_each_reactant_and_ligand": {"NiCl2*": [{"step": "NiCl2* → NiCl* + Cl*, with no saddle by assumption", "note": "Many starts of NiCl2* fell apart as they relaxed on the learned potential PET-MAD, so the simulation lets it split and rejoin with no saddle, beside any path that has one. DFT didn't test that.", "reaction_energy_eV": {"rev-vdW-DF2": -0.75, "r²SCAN+rVV10": -0.78, "optB88-vdW": -0.76, "RPBE": -0.87}}, {"step": "NiCl2* → NiCl* + Cl*", "rev-vdW-DF2": [-0.75, 0.2, 10.4, 10.8, 11.1], "r²SCAN+rVV10": [-0.78, 0.25, 9.9, 10.4, 10.7], "optB88-vdW": [-0.76, 0.21, 10.3, 10.7, 11.0], "RPBE": [-0.87, 0.18, 10.6, 11.0, 11.2], "bonds_at_the_saddle": "Ni–Cl 2.62 Å", "log10_prefactor": 12.6}, {"step": "NiCl2* + Si* → NiCl* + SiCl*", "rev-vdW-DF2": [-0.37, 0.55, 7.1, 8.1, 8.8], "r²SCAN+rVV10": [-0.35, 0.68, 5.6, 6.9, 7.8], "optB88-vdW": [-0.39, 0.5, 7.5, 8.5, 9.1], "RPBE": [-0.55, 0.49, 7.7, 8.6, 9.2], "bonds_at_the_saddle": "Ni–Cl 2.59 Å, Cl–Si 2.42 Å", "log10_prefactor": 12.9}, {"step": "NiCl2* → NiCl2(g)", "rev-vdW-DF2": [4.15, 4.15, -26.4, -18.8, -13.5], "r²SCAN+rVV10": [4.05, 4.05, -25.4, -18.0, -12.8], "optB88-vdW": [4.03, 4.03, -25.1, -17.8, -12.7], "RPBE": [2.95, 2.95, -13.6, -8.3, -4.6], "log10_prefactor": 17.6}], "SiCl4*": [{"step": "SiCl4* → SiCl4(g)", "rev-vdW-DF2": [0.41, 0.41, 12.0, 12.5, 12.9], "r²SCAN+rVV10": [0.44, 0.44, 11.7, 12.3, 12.7], "optB88-vdW": [0.52, 0.52, 10.8, 11.5, 12.0], "RPBE": [-0.24, 0.0, 13.0, 13.1, 13.1], "log10_prefactor": 16.1}, {"step": "SiCl4* → SiCl3* + Cl*", "rev-vdW-DF2": [-1.53, 0.52, 6.9, 7.8, 8.5], "r²SCAN+rVV10": [-1.67, 0.6, 6.0, 7.1, 7.9], "optB88-vdW": [-1.53, 0.55, 6.6, 7.6, 8.3], "RPBE": [-1.28, 0.81, 3.9, 5.3, 6.4], "bonds_at_the_saddle": "Si–Cl 2.13 Å", "log10_prefactor": 12.4}], "H2*": [{"step": "H2* → H2(g)", "rev-vdW-DF2": [0.07, 0.07, 10.9, 10.9, 10.8], "r²SCAN+rVV10": [0.06, 0.06, 11.0, 11.0, 10.9], "optB88-vdW": [0.08, 0.08, 10.7, 10.7, 10.7], "RPBE": [-0.02, 0.0, 11.8, 11.6, 11.4], "log10_prefactor": 11.5}, {"step": "H2* → 2 H*", "values": "as above"}, {"step": "H2* + Cl* → HCl* + H*", "rev-vdW-DF2": [0.74, 1.21, -3.5, 0.1], "r²SCAN+rVV10": [0.73, 1.2, -3.4, -1.3, 0.1], "optB88-vdW": [0.78, 1.28, -4.3, -2.0, -0.5], "RPBE": [0.74, 1.31, -4.6, -2.3, -0.7], "bonds_at_the_saddle": "H–H 0.96 Å, H–Cl 1.62 Å", "log10_prefactor": 9.2}]}, "the_precursor_alone": {"about": "One dose and purge of the precursor on the clean face at 400 °C, in rev-vdW-DF2's simulation.", "gases_given_off_less_taken_up_per_nm2": {"NiCl2(g)": -32, "Cl2(g)": 17, "SiCl4(g)": 6.2, "[NiCl2]2(g)": -0.13, "SiCl2(g)": 0.024}, "left_on_each_nm2": {"Ni*": 7.8, "NiCl2*": 0.92}, "doubt": "For its gases to leave at 400 °C, the model's crowding has to weaken their binding: Cl2's by at least 2.6 eV. On a real face they may stay, or react in another way.", "one_of_its_routes": "NiCl2(g) → Ni* + Cl2(g)", "steps": [{"step": "NiCl2(g) → NiCl2*", "rev-vdW-DF2": [-4.15, 0.0, 3.4, 3.8, 3.8], "r²SCAN+rVV10": [-4.05, 0.0, 3.2, 3.8, 3.8], "optB88-vdW": [-4.03, 0.0, 3.5, 3.8, 3.8], "RPBE": [-2.95, 0.0, 3.9, 3.8, 3.8]}, {"step": "NiCl2* → NiCl* + Cl*, with no saddle by assumption", "values": "as above"}, {"step": "NiCl* → Ni* + Cl*", "values": "as above"}, {"step": "2 Cl* → Cl2(g)", "note": "No minimum was found for Cl2*, whose pieces stand for it.", "rev-vdW-DF2": [4.84, 4.84, -35.6, -26.7, -20.6], "r²SCAN+rVV10": [5.34, 5.34, -40.9, -31.1, -24.3], "optB88-vdW": [4.91, 4.91, -36.3, -27.3, -21.0], "RPBE": [4.3, 4.3, -29.9, -22.0, -16.5], "log10_prefactor": 15.8}]}, "by_thermodynamics": {"about": "Each reactant's most favourable overall reaction by itself or with the film, whatever its rate, among the calculated solids and this network's gases, by rev-vdW-DF2's free energy at 300 °C.", "NiCl2": {"reaction": "2 NiSi(s) + NiCl2(g) → 3/2 Ni2Si(s) + 1/2 SiCl4(g)", "electronic energy, and free energy at 200, 300 and 400 °C with each gas at 1 bar, in eV": {"rev-vdW-DF2": [-3.32, -2.82, -2.72, -2.62], "r²SCAN+rVV10": [-3.12, -2.62, -2.52, -2.42], "optB88-vdW": [-3.21, -2.71, -2.61, -2.51], "RPBE": [-2.79, -2.29, -2.2, -2.1]}, "agreement": "The functionals agree on the sign at 300 °C, where they differ by up to 0.52 eV, or 21% of its mean size."}, "SiCl4": "none", "H2": "none"}, "decomposition_in_the_gas": {"method": "Single points in Gaussian bases in our DFT code, on PBE0-D3(BJ) structures, for the single steps that a search with the learned potential OrbMol-v2 found likeliest. Saddles have transition-state theory's rates, and bonds that break without one a ceiling, from rejoining at every collision. The rates are for 10 Pa of the vapour in 100 Pa of N2, and are forward ones alone, so less is lost where the products rejoin. Surfaces, chains and routes of several steps aren't counted, and can be far faster. Against 5 measured rates of silanes' and aluminium alkyls' eliminations at high pressure, the rates were off by a mean factor of 18.1 in ωB97M-V, 19.8 in PBE0-D3(BJ) and 86.0 in r²SCAN-D4. As free-energy barriers, in ωB97M-V, 8 differences between them of over 0.2 eV (0.68 on average) were 29% off, and 100% had the right sign. So ωB97M-V missed our pass mark (tenfold, with differences under 50% off and 85% right in sign). No transition metal's rate was checked, nor the slowing at low pressure. These rates aren't in the simulation.", "NiCl2": {"fastest_at_400_°C": "NiCl2 → NiCl + Cl", "doubts": ["These are the rates of the route through single NiCl2 alone, and neither the vapour's rate nor a ceiling on it: at 300 °C it's mostly oligomers, which may decompose far faster by themselves."], "log10 of the calculated channels' forward rate per second at 200, 300 and 400 °C": {"ωB97M-V": [-29.8, -21.9, -16.8], "PBE0-D3(BJ)": [-31.4, -23.2, -17.9], "r²SCAN-D4": [-35.1, -26.2, -20.6], "ωB97M(2)": [-28.6, -20.9, -16.0], "CCSD(T)": [-32.5, -24.1, -18.7]}, "notes_on_the_results": {"doubts": ["The splitting of Ni2Cl4 isn't counted as decomposition. In ωB97M-V, under 0.1% of the formula units in 10 Pa are single NiCl2 at 100 °C, and 96.7% at 400 °C. The total lacks their reactions with each other, and the oligomers' own channels."]}}, "SiCl4": {"fastest_at_400_°C": "SiCl4 → SiCl3 + Cl", "log10 of a ceiling on the calculated channels' forward rate per second at 200, 300 and 400 °C": {"ωB97M-V": [-33.7, -25.2, -19.3], "PBE0-D3(BJ)": [-31.8, -23.6, -18.0], "r²SCAN-D4": [-31.6, -23.5, -17.9], "ωB97M(2)": [-33.3, -24.9, -19.1], "CCSD(T)": [-32.7, -24.4, -18.6]}}, "H2": {"fastest_at_400_°C": "H2 → 2 H", "log10 of a ceiling on the calculated channels' forward rate per second at 200, 300 and 400 °C": {"ωB97M-V": [-39.8, -31.6, -25.8], "PBE0-D3(BJ)": [-38.0, -30.1, -24.5], "r²SCAN-D4": [-39.4, -31.3, -25.6], "ωB97M(2)": [-39.8, -31.6, -25.8], "CCSD(T)": [-40.2, -31.9, -26.1]}}}}, "simulated_growth": {"about": "Simulated every 25 °C. Growth is the metal's atoms a nm² in the last cycle, and counts from 0.15. It's unlimited, as in chemical vapour deposition, if it's over 30 or if a dose of the precursor by itself still deposits over a quarter as much after 200 to 1,900 s of it, on the shared steps, which lack any traps or routes that this cycle's add. That deposit may then still be changing, by tenfold or more. What one reactant deposits otherwise is named at about that share, and etching is a net loss of the metal. Such rates assume an endless supply of gas. Self-limited growth needn't be saturated, since the cycle may clear the residues that stop a reactant by itself. A window is where growth is self-limited, the metal's share of the deposit is within 9 at.% of the film's, the precursor doesn't go on depositing with its residues, and no foreign solid is named. One is named only if it's favoured at the end of every dose (in unlimited growth, of the precursor's), among the elements and the incomplete set of compounds, nearly all binary, that were calculated. The face also has to hold over one atom a nm² of each of its foreign elements, even if only in whole ligands, so a solid may be favoured within a window too. Of several, the one that gains most for each of its atoms is named, though another may be more stable. All four functionals put every checked deposition from a halide, a carbonyl or RuO4 too far uphill, by about half of its enthalpy's mean size, so a lack of growth, or etching, may be false even where they agree.", "doubt": "For this halide the functionals may err downhill. rev-vdW-DF2's enthalpy of NiCl2(g) → Ni(s) + Cl2(g) at 25 °C is 0.29 eV, 63% under CCSD(T)'s 0.78 (which uses the metal's measured sublimation), and optB88-vdW's is near it. So their growth, above all by the precursor alone, may be false or begin too cold. Any metal from the precursor by itself grows at this compound face's rates, though it would soon cover the face, so such growth may be false. In rev-vdW-DF2 NiCl2's dose is over 10,000 times its vapour pressure at 50 to 275 °C, so it would probably just condense there. The model doesn't let it, so any growth there may be false. ", "rev-vdW-DF2": {"outcomes": {"50 to 75 °C": "no growth of NiSi, with solid NiCl2 favoured", "100 °C": "self-limited growth, off the film's composition, with solid NiCl2 favoured", "125 to 200 °C": "self-limited growth, off the film's composition", "225 to 300 °C": "unlimited growth, off the film's composition, with solid NiCl2 favoured", "325 to 625 °C": "unlimited growth, off the film's composition", "650 °C": "etching; a dose converts or removes nearly all of the main solid within reach, so the amounts may depend on that assumed depth"}, "°C": [100, 150, 200, 250, 300, 350, 400], "Ni in a cycle": [0.35, 3.1, 3.2, 4.8, 8.1, 12, 16], "Si in a cycle": [0, 0, 0, 0, 0, 0, 0.052], "Ni from the precursor alone": [0.026, 0.023, 0.59, 3.0, 6.7, 11, 16], "at_75_°C_where_the_cycles_give_no_growth": {"left_on_each_nm2": {"Ni*": 6.1, "NiCl2*": 5.0}, "most_limiting_step": "NiCl2* + H* → NiCl* + HCl*, in the dose and purge of H2. Its barrier on the bare face is 1.18 eV. Made ten times faster both ways, it raises the growth a few cycles later from 0.0035 to 0.31, the most of 6 tried that pile up no residue. Over the last 20 of 200 more cycles the mean growth is 0.31 with that haste, and 0.033 without."}}, "r²SCAN+rVV10": {"outcomes": {"50 to 150 °C": "no growth of NiSi, with solid NiCl2 favoured", "175 to 200 °C": "self-limited growth, off the film's composition, with solid NiCl2 favoured", "225 to 350 °C": "self-limited growth, off the film's composition", "375 °C": "no growth of NiSi", "400 to 475 °C": "no growth of NiSi; a dose converts or removes nearly all of the main solid within reach, so the amounts may depend on that assumed depth", "500 to 575 °C": "self-limited growth, off the film's composition; a dose converts or removes nearly all of the main solid within reach, so the amounts may depend on that assumed depth", "600 °C": "unlimited growth, off the film's composition; a dose converts or removes nearly all of the main solid within reach, so the amounts may depend on that assumed depth", "625 to 650 °C": "etching; a dose converts or removes nearly all of the main solid within reach, so the amounts may depend on that assumed depth"}, "°C": [100, 150, 200, 250, 300, 350, 400], "Ni in a cycle": [0, 0.11, 1.8, 2.5, 1.1, 0.39, 0.024], "Si in a cycle": [0, 0, 0, 0, 0, 0.01, 0.0063], "Ni from the precursor alone": [0, 0, 0, -0.012, 0.0057, 0, 0], "at_150_°C_where_the_cycles_give_no_growth": {"left_on_each_nm2": {"Ni*": 7.8, "NiCl2*": 4.4, "H*": 2.6}, "most_limiting_step": "NiCl2* + H* → NiCl* + HCl*, in the dose and purge of H2. Its barrier on the bare face is 1.37 eV. Made ten times faster both ways, it raises the growth a few cycles later from 0.11 to 0.88, the most of 3 tried that pile up no residue. Over the last 20 of 200 more cycles the mean growth is 0.88 with that haste, and 0.11 without."}}, "optB88-vdW": {"outcomes": {"50 to 75 °C": "no growth of NiSi, with solid NiCl2 favoured", "100 °C": "self-limited growth, off the film's composition, with solid NiCl2 favoured", "125 to 275 °C": "self-limited growth, off the film's composition", "300 °C": "unlimited growth, off the film's composition, with solid NiCl2 favoured", "325 to 550 °C": "unlimited growth, off the film's composition", "575 to 650 °C": "etching; a dose converts or removes nearly all of the main solid within reach, so the amounts may depend on that assumed depth"}, "°C": [100, 150, 200, 250, 300, 350, 400], "Ni in a cycle": [0.16, 2.5, 3.1, 2.2, 1.9, 1.9, 2.4], "Si in a cycle": [0, 0, 0, 0, 0, 0, 0.0098], "Ni from the precursor alone": [0, 0.0091, 0.068, 0.3, 0.74, 2.3], "at_75_°C_where_the_cycles_give_no_growth": {"left_on_each_nm2": {"Ni*": 5.4, "NiCl2*": 4.9, "H*": 2.9}, "most_limiting_step": "NiCl2* + H* → NiCl* + HCl*, in the dose and purge of H2. Its barrier on the bare face is 1.21 eV. Made ten times faster both ways, it raises the growth a few cycles later from 0.0063 to 0.071, the most of 7 tried that pile up no residue. Over the last 20 of 200 more cycles the mean growth is 0.14 with that haste, and 0.011 without."}}, "RPBE": {"outcomes": {"50 to 75 °C": "no growth of NiSi", "100 to 225 °C": "self-limited growth, off the film's composition", "250 to 425 °C": "no growth of NiSi", "450 to 650 °C": "self-limited growth, off the film's composition"}, "°C": [100, 150, 200, 250, 300, 350, 400], "Ni in a cycle": [0.38, 1.3, 0.88, 0.13, 0.016, 0.016, 0.055], "Si in a cycle": [0, 0, 0, 0, 0, 0, -0.0089], "Ni from the precursor alone": [0, -0.022, -0.045, -0.03, 0, 0, 0], "still_changing_in_the_last_cycle": "400 to 425 °C", "at_75_°C_where_the_cycles_give_no_growth": {"left_on_each_nm2": {"Ni*": 7.8, "NiCl*": 4.7}, "most_limiting_step": "NiCl2* + H* → NiCl* + HCl*, in the dose and purge of NiCl2. Its barrier on the bare face is 1.08 eV. Made ten times faster both ways, it raises the growth a few cycles later from 0.057 to 0.46, the most of 4 tried that pile up no residue. Over the last 20 of 200 more cycles the mean growth is 0.46 with that haste, and 0.057 without."}}, "rev-vdW-DF2, if every adsorbate crowds every other": {"50 to 150 °C": "no growth of NiSi, with solid NiCl2 favoured", "175 °C": "no growth of NiSi", "200 to 300 °C": "unlimited growth, off the film's composition, with solid NiCl2 favoured", "325 to 650 °C": "unlimited growth, off the film's composition"}, "rev-vdW-DF2, if a metal atom can join or leave the film with one halogen, as at a kink": {"50 to 75 °C": "no growth of NiSi, with solid NiCl2 favoured", "100 °C": "self-limited growth, off the film's composition, with solid NiCl2 favoured", "125 to 200 °C": "self-limited growth, off the film's composition", "225 to 300 °C": "unlimited growth, off the film's composition, with solid NiCl2 favoured", "325 to 625 °C": "unlimited growth, off the film's composition", "650 °C": "etching; a dose converts or removes nearly all of the main solid within reach, so the amounts may depend on that assumed depth"}}, "one_simulated_cycle": {"about": "Cycle 80 of rev-vdW-DF2's simulation at 150 °C, on each nm². Only the largest amounts are given.", "doses": [{"dose": "NiCl2", "gases_given_off_less_taken_up": {"HCl(g)": 2.3, "[NiCl2]2(g)": -1.8, "NiCl2(g)": 0.45}, "left_after_its_purge": {"Ni*": 7.8, "NiCl2*": 4.4, "H*": 0.13}, "change_in_solids": {"Ni(s)": 3.4}}, {"dose": "SiCl4", "gases_given_off_less_taken_up": {"HCl(g)": 0.13}, "left_after_its_purge": {"Ni*": 7.8, "NiCl2*": 4.3}, "change_in_solids": {"Ni(s)": 0.055}}, {"dose": "H2", "gases_given_off_less_taken_up": {"HCl(g)": 3.8, "H2(g)": -3.1}, "left_after_its_purge": {"Ni*": 7.8, "NiCl*": 4.6, "H*": 2.4, "NiCl2*": 0.093}, "change_in_solids": {"Ni(s)": -0.37}}]}, "simulated_window_up_to_400_°C": {"rev-vdW-DF2": "none", "r²SCAN+rVV10": "none", "optB88-vdW": "none", "RPBE": "none", "agreement": "No functional has one.", "rev-vdW-DF2, if every adsorbate crowds every other": "none", "rev-vdW-DF2, if a metal atom can join or leave the film with one halogen, as at a kink": "none", "self-limited growth, without the window's other conditions": {"rev-vdW-DF2": "100 to 200 °C", "r²SCAN+rVV10": "175 to 350 °C", "optB88-vdW": "100 to 275 °C", "RPBE": "100 to 225 °C"}}}